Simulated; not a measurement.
{"formula": "TlBaAsS4", "space_group": "P2_1/m", "property": "orbital make-up of the electronic states", "method": {"name": "r²SCAN+rVV10, with Löwdin's projections of the states", "program": "our DFT code", "known_error": "In our tests on 61 crystals, our DFT code and VASP agreed within 0.05 eV on a centre and 1 point on a share nine times in ten, but another choice of orbitals often changes a share by 10 to 60% of itself, and typically moves a centre by 0.1 eV, or by 0.3 for an early metal's d and 0.7 for a metal's p."}, "notes": ["Our DFT code projects the states on free atoms' orbitals, made orthogonal by Löwdin's method, and our own script averages over energy, so counts and shares are approximate.", "A shell's centre is the mean energy of the middle 80% of its filled states, over all its element's atoms, and its marks are the means around their 10% and 90% points. Its count includes its share of the bonds, so a formally empty shell has one too.", "Energies are from the valence-band top, and states are counted down to −17 eV. A shell may have gaps between its marks, so its centre is a mean and needn't be a level. Weight in a distant band can pull a mark far out, and the centre too.", "The shares of the highest filled and the lowest empty state are means over any states that are degenerate with them. Those within 0.3 eV can differ, since a flatter band nearby can outweigh that state.", "The rest of the states lies in shells that aren't named, such as most elements' outer s, or in no orbital, as between the atoms. Most metals' empty p shells aren't projected on, so their neighbours' counts and shares take in part of that weight.", "The empty d shell of Ba is projected on for the shares, and not for the counts.", "The d shell of Ba is wide enough to take in part of the neighbours' states, so its weight in the filled states can be too high.", "These states are calculated without spin–orbit coupling, which would split Ba 5p and Tl 6p.", "The remaining notes are on the crystal's structure and ground state.", "The gap in r²SCAN+rVV10 is typically 20 to 30% too narrow, by our tests."], "values": {"filled_shells": {"Tl 6s": {"electrons_per_atom": 1.9, "centre_eV": -3.58, "lower_mark_eV": -5.0, "upper_mark_eV": -0.4}, "Tl 6p": {"electrons_per_atom": 0.9, "centre_eV": null, "lower_mark_eV": null, "upper_mark_eV": -0.8}, "Ba 5p": {"electrons_per_atom": 6.0, "centre_eV": -11.78, "lower_mark_eV": -12.6, "upper_mark_eV": -11.3}, "As 4s": {"electrons_per_atom": 1.4, "centre_eV": -12.68, "lower_mark_eV": -15.2, "upper_mark_eV": -7.9}, "As 4p": {"electrons_per_atom": 2.8, "centre_eV": null, "lower_mark_eV": null, "upper_mark_eV": -3.6}, "S 3p": {"electrons_per_atom": 4.7, "centre_eV": -1.7, "lower_mark_eV": -5.0, "upper_mark_eV": -0.4}}, "shares_within_0.3_eV_of_the_valence_band_top_percent": {"S 3p": 85, "Tl 6s": 9, "Ba 5d": 2, "Tl 6p": 1, "the rest": 2}, "shares_within_0.3_eV_of_the_conduction_band_bottom_percent": {"S 3p": 43, "As 4s": 24, "Tl 6p": 17, "Ba 5d": 7, "Tl 6s": 1, "As 4p": 1, "the rest": 7}, "shares_of_the_highest_filled_state_percent": {"S 3p": 97, "Ba 5d": 1, "the rest": 2}, "shares_of_the_lowest_empty_state_percent": {"S 3p": 43, "As 4s": 25, "Tl 6p": 17, "Ba 5d": 9, "the rest": 6}}, "structure": {"cell": {"a": 6.754, "b": 6.775, "c": 8.832, "beta": 107.85}, "sites": [["Tl", "2e", 0.2071, 0.25, 0.4212], ["Ba", "2e", 0.2776, 0.25, 0.9601], ["As", "2e", 0.6887, 0.25, 0.7764], ["S", "2e", 0.8371, 0.25, 0.0358], ["S", "2e", 0.9062, 0.25, 0.6434], ["S", "4f", 0.5159, 0.0042, 0.2766]], "relaxed_in": "r²SCAN+rVV10", "starting_structure": "a calculated one from the Alexandria database"}, "ground_state": {"method": "r²SCAN+rVV10", "program": "our DFT code", "energy_above_hull_meV_per_atom": 3, "magnetic_order": "none"}, "notes_on_the_results": {"notes": ["Part of Tl 6p lies far down, among the s bands, which pull its lower mark down to −13.2 eV, and can pull its centre too, which comes out at −3.91 eV, so neither is given as a value.", "Part of As 4p lies far down, among the s bands, which pull its lower mark down to −12.5 eV, and can pull its centre too, which comes out at −6.59 eV, so neither is given as a value.", "The highest energy at which Ba 5p holds most of the states is −11.17 eV, and the next band begins 1.00 eV above that."]}, "run_times": {"this_property": ["Our DFT code, r²SCAN+rVV10 single point with density of states, 2 runs (14 atoms, 48 k-points, 504-point k-mesh for the density of states): 18 to 60 s each on 16 vCPUs.", "Of these, the runs added for the analysis of the shells (methods run: r²SCAN+rVV10) used 4.8 vCPU-minutes.", "Of these, the runs added for the analysis of the band edges (methods run: r²SCAN+rVV10) used 16 vCPU-minutes.", "A calculation may also rest on runs that weren't added for it."]}}